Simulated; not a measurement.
{"material": "amorphous Ti₄₆Ta₃₂Nb₂₂ oxide", "family": "optical oxide films and glasses", "design": {"base": "Ti", "second": "Ta", "second_percent": 32, "third": "Nb", "third_percent": 22, "fourth": null, "fourth_percent": 0}, "nominal_atomic_percent": {"Nb": 6.73, "O": 69.42, "Ta": 9.79, "Ti": 14.07}, "method": "One cell of this glass, which learned potentials quenched from the melt and DFT then relaxed. One cell's values scatter about the glass's. Springs kept the hot anions from pairing. So fast a quench leaves more disorder than a real glass has, and the composition may really crystallise or unmix. VASP then calculated the cells in r²SCAN+rVV10 at one k-point, without spin. A cell counts as relaxed if no force is over 0.15 eV/Å. A learned potential proposes how the ions follow a strain or a field, and directions in which it slides are pinned. That can leave one cell's modulus a fifth too high. The moduli are Voigt's averages, an upper bound. Neighbours are counted within 1.32 times the cation's usual distance to its three nearest anions, and their means are over the cations. The mean bond length averages each kind of bond's median. The formation energy is from the elements' crystals and molecules, whose runs had their own cutoff and k-meshes, with no correction. The electrons' responses are plain r²SCAN's. The spectrum is of independent electrons on a finer mesh, with the empty bands raised by HSE06's shift. Tauc's line is fitted where α is 30,000 to 200,000 per cm, and no gap is given where it ends well below the cells' lowest transitions. The index is at 633 nm, from ε∞ in a finite field, with that spectrum's dispersion.", "check_against_measurements": {"summary": "Against measurements on dense films and bulk glasses of oxides and oxynitrides, this method's mean error, and its root-mean-square error in a change, were: density 1% low and 5% (45 cases); Young's modulus 18% low and 21% (29 cases); index 1% high and 3% (34 cases); dielectric constant κ 3% low and 37% (76 cases); Tauc gap 13% low and 23% (31 cases, and 1 with no value). Over amorphous materials of all sorts, they were 1% high and 2% for 50 bond lengths, and 1% high and 13% for 53 coordination numbers. No formation energy or thermal conductivity was compared.", "properties": {"density": {"bar": "met", "least_change_taken_as_resolved": "12%"}, "Young's modulus": {"bar": "missed, with an error in a change of 21% (23% among films), against a bar of 11% and 64% for predicting no change", "least_change_taken_as_resolved": "26%"}, "refractive index": {"bar": "missed, with an error in a change of 4.1% among films, against a bar of 3.5% and 19% for predicting no change", "least_change_taken_as_resolved": "7%"}, "dielectric constant κ": {"bar": "missed, with an error in a change of 37% (45% among films), against a bar of 15% and 90% for predicting no change", "least_change_taken_as_resolved": "57%"}, "Tauc gap": {"bar": "missed, with an error in a change of 23%, against a bar of 9% and 39% for predicting no change", "least_change_taken_as_resolved": "26%"}, "mean bond length": {"bar": "missed, with an error in a change of 2.7% among films, against a bar of 2% and 22% for predicting no change", "least_change_taken_as_resolved": "4%"}, "mean coordination number": {"bar": "missed, with an error in a change of 13% (15% among films), against a bar of 10% and 69% for predicting no change", "least_change_taken_as_resolved": "17%"}}}, "atoms_in_the_cell": {"Nb": 7, "O": 68, "Ta": 9, "Ti": 14}, "density_g_per_cm3": 5.318, "youngs_modulus_gpa": 84.285, "mean_coordination": 5.433, "mean_bond_length_angstrom": 1.945, "formation_energy_ev_per_atom": -3.075, "static_dielectric_constant": 24.286, "refractive_index": 2.261, "tauc_gap_ev": 3.953, "bulk_modulus_gpa": 78.082, "shear_modulus_gpa": 31.924, "electronic_dielectric_constant": 4.839, "hse06_gap_between_levels_at_gamma_ev": 3.947, "failures": [], "structure_from_the_learned_potential": {"cubic_cell_side_angstrom": 10.786, "positions_angstrom": {"Nb": [[3.531, 8.164, 4.085], [8.664, 0.246, 0.58], [3.311, 1.559, 3.699], [9.974, 8.235, 5.895], [0.461, 4.177, 3.398], [1.189, 2.978, 8.622], [8.605, 3.868, 1.003]], "O": [[9.419, 4.795, 2.692], [6.469, 9.161, 8.661], [3.686, 9.465, 8.381], [4.98, 9.465, 0.28], [3.844, 9.494, 5.511], [2.684, 3.51, 3.573], [4.605, 0.33, 2.795], [4.232, 4.696, 1.049], [2.478, 6.997, 0.297], [6.281, 1.047, 1.007], [10.251, 7.166, 4.354], [4.688, 4.473, 9.223], [6.216, 10.578, 6.742], [0.973, 1.953, 10.192], [9.64, 9.455, 3.016], [1.795, 0.588, 3.059], [7.585, 9.54, 0.754], [10.037, 0.971, 4.97], [6.073, 4.981, 6.992], [0.41, 9.53, 5.36], [7.872, 5.68, 5.029], [4.729, 1.648, 5.206], [1.791, 4.397, 9.977], [0.364, 2.615, 2.258], [0.856, 4.631, 7.633], [10.515, 0.007, 0.838], [1.11, 5.018, 4.964], [10.048, 4.687, 0.216], [7.044, 0.654, 4.383], [5.402, 6.85, 9.431], [3.084, 1.951, 1.432], [2.283, 1.304, 5.344], [7.474, 3.11, 5.522], [8.15, 7.661, 10.215], [0.193, 7.646, 1.289], [9.215, 8.889, 7.869], [2.82, 2.515, 8.001], [4.076, 6.345, 3.294], [0.769, 7.607, 7.083], [1.225, 8.946, 9.845], [5.825, 2.275, 7.677], [10.755, 6.605, 9.532], [3.45, 4.996, 6.6], [7.043, 4.652, 0.283], [1.404, 10.341, 7.523], [5.783, 7.02, 1.072], [2.495, 10.418, 0.701], [8.029, 7.208, 2.576], [2.546, 8.657, 2.652], [9.791, 3.522, 4.727], [9.258, 6.578, 6.883], [5.543, 8.337, 3.823], [0.194, 1.945, 7.217], [5.063, 2.774, 3.041], [9.051, 3.666, 7.52], [5.321, 7.455, 6.716], [8.765, 2.239, 0.239], [7.908, 5.754, 8.7], [8.463, 9.303, 5.412], [6.135, 5.042, 3.302], [8.334, 0.216, 9.439], [8.268, 1.019, 6.87], [1.161, 5.271, 2.064], [2.475, 7.191, 5.174], [7.576, 3.074, 2.582], [2.905, 6.936, 8.006], [4.456, 1.387, 9.974], [8.373, 0.743, 2.447]], "Ta": [[7.967, 5.092, 6.947], [4.224, 4.472, 2.86], [6.246, 6.909, 2.884], [4.386, 0.342, 0.79], [1.75, 5.908, 6.564], [4.649, 5.965, 7.764], [1.287, 1.218, 1.251], [0.961, 5.743, 0.118], [4.922, 9.257, 7.057]], "Ti": [[8.113, 4.192, 4.076], [7.927, 10.242, 7.901], [8.801, 10.691, 4.153], [1.905, 8.759, 8.252], [5.487, 5.463, 10.678], [6.289, 1.572, 5.983], [4.519, 2.645, 8.741], [0.903, 0.439, 6.033], [6.494, 8.447, 10.382], [1.764, 8.558, 0.801], [6.521, 1.478, 2.734], [9.164, 7.132, 8.838], [9.341, 2.36, 6.272], [9.778, 7.755, 2.697]]}}, "structure_relaxed_by_dft": {"cubic_cell_side_angstrom": 10.803, "positions_angstrom": {"Nb": [[3.582, 8.18, 4.094], [8.669, 0.232, 0.572], [3.335, 1.549, 3.702], [9.993, 8.256, 5.907], [0.444, 4.167, 3.409], [1.174, 2.994, 8.632], [8.585, 3.866, 1.003]], "O": [[9.396, 4.768, 2.698], [6.475, 9.163, 8.654], [3.673, 9.493, 8.393], [4.97, 9.467, 0.253], [3.876, 9.525, 5.512], [2.692, 3.492, 3.579], [4.636, 0.312, 2.788], [4.186, 4.733, 1.074], [2.475, 6.985, 0.289], [6.287, 1.042, 0.994], [10.27, 7.165, 4.375], [4.679, 4.503, 9.247], [6.212, 10.644, 6.784], [0.996, 1.957, 10.216], [9.658, 9.456, 3.038], [1.824, 0.586, 3.072], [7.586, 9.546, 0.737], [10.057, 0.987, 4.968], [6.071, 5.021, 6.981], [0.403, 9.553, 5.341], [7.839, 5.717, 5.001], [4.762, 1.67, 5.198], [1.739, 4.398, 10.013], [0.392, 2.602, 2.275], [0.889, 4.642, 7.639], [10.533, 0.017, 0.851], [1.131, 5.02, 4.957], [9.994, 4.75, 0.23], [7.088, 0.703, 4.422], [5.401, 6.869, 9.467], [3.116, 1.934, 1.416], [2.324, 1.279, 5.374], [7.492, 3.163, 5.568], [8.135, 7.652, 10.219], [0.212, 7.67, 1.282], [9.236, 8.894, 7.87], [2.82, 2.549, 8.022], [4.154, 6.343, 3.365], [0.761, 7.621, 7.074], [1.242, 8.951, 9.869], [5.838, 2.351, 7.69], [10.758, 6.617, 9.53], [3.466, 5.007, 6.607], [6.992, 4.621, 0.298], [1.378, 10.341, 7.528], [5.822, 7.029, 1.11], [2.504, 10.433, 0.707], [8.082, 7.207, 2.565], [2.596, 8.646, 2.645], [9.79, 3.546, 4.739], [9.25, 6.587, 6.872], [5.594, 8.358, 3.826], [0.208, 1.949, 7.2], [5.071, 2.764, 3.012], [9.107, 3.696, 7.527], [5.317, 7.486, 6.745], [8.779, 2.229, 0.255], [7.91, 5.735, 8.694], [8.468, 9.358, 5.475], [6.177, 5.005, 3.283], [8.369, 0.187, 9.442], [8.293, 1.04, 6.895], [1.108, 5.283, 2.075], [2.503, 7.223, 5.182], [7.602, 3.032, 2.596], [2.903, 6.952, 8.01], [4.483, 1.373, 9.952], [8.348, 0.683, 2.448]], "Ta": [[7.976, 5.093, 6.925], [4.237, 4.469, 2.884], [6.299, 6.897, 2.929], [4.405, 0.354, 0.77], [1.771, 5.924, 6.552], [4.654, 5.981, 7.788], [1.297, 1.205, 1.238], [0.926, 5.77, 0.129], [4.927, 9.292, 7.084]], "Ti": [[8.081, 4.203, 4.061], [7.945, 10.249, 7.895], [8.821, 10.707, 4.182], [1.898, 8.764, 8.263], [5.461, 5.488, 10.733], [6.301, 1.601, 6.025], [4.517, 2.68, 8.76], [0.919, 0.438, 6.036], [6.473, 8.452, 10.393], [1.801, 8.568, 0.808], [6.52, 1.448, 2.747], [9.149, 7.13, 8.844], [9.368, 2.379, 6.284], [9.822, 7.764, 2.707]]}}, "run_times": ["melt and quench on the learned potential PET-MAD-S 1.6 (with VASP's single points, to correct its pressure), 6 runs (98 to 102 atoms): 8,139 to 9,187 s each on 4 vCPUs (AMD EPYC).", "r²SCAN+rVV10 relaxation in VASP, 6 runs (98 to 102 atoms): 542 to 2,193 s each on 16 vCPUs (AMD EPYC).", "r²SCAN response to a field in VASP, 4 runs (98 atoms): 1,245 to 1,957 s each on 16 vCPUs (AMD EPYC, Intel Xeon).", "r²SCAN+rVV10 force constants in VASP, 4 runs (98 atoms): 517 to 1,216 s each on 16 vCPUs (AMD EPYC, Intel Xeon).", "r²SCAN+rVV10 elastic constants in VASP, 6 runs (98 to 102 atoms): 1,155 to 1,770 s each on 16 vCPUs (AMD EPYC).", "HSE06 levels in VASP, 4 runs (98 atoms): 267 to 743 s each on 16 vCPUs (AMD EPYC).", "r²SCAN optical spectrum in VASP, 4 runs (98 atoms): 898 to 1,152 s each on 16 vCPUs (AMD EPYC)."]}